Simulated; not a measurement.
{"defect": "N in place of O", "place": "6.4 Å into the amorphous InGaZn₄O₇ from interface 1, amorphous InGaZn₄O₇ under amorphous Al₂O₃", "stack": "amorphous Al₂O₃ on amorphous InGaZn₄O₇", "series": ["N on the O site in a stack of amorphous Al₂O₃ on amorphous InGaZn₄O₇, by its depth at interface 1, amorphous InGaZn₄O₇ under amorphous Al₂O₃"], "model": "The clean cell has 273 atoms and is 11.0 × 11.0 Å in the plane. It repeats 14 Å of amorphous InGaZn₄O₇ and 11 Å of amorphous Al₂O₃, with no vacuum. The periodic stack has 14 Å of amorphous InGaZn₄O₇ and 11 Å of amorphous Al₂O₃, with two abrupt interfaces and no hydrogen. Both glasses were melted and quenched together, with walls to keep their cations from mixing, on the learned potential NEP89, and then annealed on the learned potential PET-MAD, while a restraint kept the layers from polarising along the normal. This one was chosen from 10 that r²SCAN relaxed, by their energies, gaps, built-in fields and odd coordinations. r²SCAN aged it by keeping whichever of 490 local disturbances lowered it, and relaxed its atoms and its period at a fixed area. The disorder of so small a cell leaves a built-in field of about 0.6 V/nm in the amorphous Al₂O₃, in r²SCAN. It is one model of many possible local structures.", "method": "Plane-wave PAW DFT in our DFT code, with waves that fade out about a cutoff of 510 eV and end at 561, the one k-point (¼, ¼, ¼) and 0.01 eV of Gaussian smearing. The meta-GGA r²SCAN and the screened hybrid HSE06 each relaxed all the atoms, at a fixed lattice. The learned potential PET-MAD, which knows no charge, relaxed 42 starts near this site and proposed 11 forms. Rough neutral single points, and then the relaxed states' orbitals, suggested which charges could be stable with the Fermi level between about 0.0 and 2.7 eV on HSE06's scale below. No charge past ±4 was tried, nor past ±2 in a cell that differs from the clean one only by an O atom or an added H. This case is an exception, as its search went on to +5. r²SCAN relaxed the likeliest forms, and some that were built by rule, with the charge +5, +4, +3, +2, +1, 0 or −1. In each charge that it held, it also relaxed any new form among the lowest two that another learned potential found from those forms and 32 or more distortions. That search had two rounds, whose starts and forms are counted together, repeats included. The second had more and other distortions, and handed up to twice as many forms to r²SCAN. In the end, in the model of the images, one Gaussian and its dipole were replaced, unless that gave a lower energy, by three Gaussian charges of either sign, at the defect's centre and 4 Å above and below it, which add up to its own and are fitted to the far atoms' potential. The forms were then ranked again. HSE06 relaxed the lowest of them and further starts, with the charge +5, +4, +3, +2, +1, 0 or −1. Each charge's lowest state was then solved again, in every functional, with a free spin and a search for lower electronic states. A charge counts only if it stays at the defect. Its periodic images are removed by this study's own solution of Komsa and Pasquarello's model, with a Gaussian charge and a fitted dipole between layers of calculated permittivity, lined up at the far atoms. As a check, HSE06 relaxed each state again in a cell of twice the area, without that search. A layer's band edges are calculated apart, in the same functional on a k-mesh, and lined up by the potential at its inner atoms. They are the bulk material's, and lack a thin layer's confinement, though a monolayer's are those of the lone sheet. A crystal's have r²SCAN's shift from spin–orbit coupling, which nothing else has, and a glass's lie in the tails of its bands. No energy has vibrations or temperature.", "known_errors": "Against 10 measured levels of dangling bonds at Si and SiC under SiO₂, HSE06 was 0.58 eV off on average (28% of the gap). That failed our check, as it did no better between like cases than predicting no change. On Si its +1/0 levels were on average 0.31 eV too low (28%), and its 0/−1 levels 0.13 eV too high (12%). On SiC those of a C adatom over a second-layer C, which may not be the measured centre, were 2.01 eV too high (62%). Against 46 measured levels of main-group defects in bulk crystals, placed in the middle of such stacks' channels, HSE06 gave a value for 43, and was 0.13 eV off on average (7% of the gap). That missed our marks, but beat predicting no change between like cases. Against 24 measured levels of transition metals placed likewise, HSE06 was 0.18 eV off on average (13% of the gap). That passed our check. Against 9 measured levels in insulators, which are less surely assigned, HSE06 gave a value for 7, and was 0.54 eV off on average (8% of the insulator's calculated gap), mostly too low. That missed our marks, but beat predicting no change between like cases. Against 36 measured valence offsets at insulators, HSE06 was 0.73 eV off on average (36% of their size), mostly too low. That missed our marks, but beat predicting no change between like cases. HSE06's isotropic hyperfine couplings were a median of 22% from 9 measured ones. That missed our marks, but beat predicting no change between like cases. A 4×4 k-mesh moved r²SCAN's formation energies of seven defects by up to 0.03 eV (about 1%) in a stack on Si that is 12 Å wide, and a Si vacancy's by 0.18 eV (about 5%) in one of 11 Å. The search for forms had one round unless the method says two, and it can miss a lower one, above all in a glass. After one round, a harder search put some charge over 0.1 eV lower in r²SCAN in 18 of 70 random defects, by 0.55 eV on average (19% of those formation energies) and up to 1.3. After two, a third round did so in 8 of 50 others, by 0.47 eV on average (23% of those formation energies) and up to 1.0. A state with fewer than two unpaired electrons had our DFT code's light search for lower electronic states, and its standard one lowered none of 180 such states. In 139 defects, VASP's r²SCAN levels on the same structures differed by 0.02 eV on average (0.8% of the first layer's HSE06 gap).", "notes": ["In HSE06 these atoms have left their sites in the clean stack, by up to 2.8 Å: in charge +5, N274, Zn64 and O88; in charge +4, N274 and O88; in charge +3, +2 and +1, O88. The energies and levels of such a charge include that rearrangement.", "In charge +5 and +4 the atoms ended in different forms in HSE06 and r²SCAN, so part of their difference is one of structure.", "In HSE06's charge +5 and +4 the stack has rebonded well beyond the defect, and an atom over 5 Å away has moved by over 1 Å. Its energy and levels include that rearrangement.", "In HSE06's charge +5 the atoms that have moved or rebonded reach nearly or right across the cell, so that form may need its own periodic images. ", "A level within about 1 eV of an edge of amorphous InGaZn₄O₇ may be that of a carrier which the glass traps by itself, beside the defect.", "In HSE06 the valence band of amorphous Al₂O₃ reaches into the gap of amorphous InGaZn₄O₇, to 0.33 eV, so a level or a Fermi level under that lies in that band."], "conventions": "Edges, levels and orbitals count from each functional's own valence edge of amorphous InGaZn₄O₇, where that layer comes nearest to the defect. A formation energy has the Fermi level there, and exchanges atoms with N₂ molecules and O₂ molecules. Atoms keep their numbers in the clean stack. The near atoms' places count from the defect's centre, with z across the layers. Each is at its periodic image nearest that, so a bond may cross the cell's edge. An IAO charge is an atom's charge in our DFT code's intrinsic atomic orbitals. A distortion includes any shift of whole layers against each other, which so small a cell can exaggerate.", "the_site_in_the_clean_stack_in_HSE06": {"atoms": [{"atom": "O90", "bonds_angstrom": ["Ga 1.923", "In 2.175", "Zn 2.211", "Zn 2.288"], "bond_angles_degrees": [81.7, 89.0, 99.0, 104.8, 125.1, 135.2], "iao_charge": -0.96}]}, "band_edges_eV": {"HSE06": {"amorphous InGaZn₄O₇": {"valence": 0.0, "conduction": 2.47}, "amorphous Al₂O₃": {"valence": 0.33, "conduction": 5.77}}, "HISS": {"amorphous InGaZn₄O₇": {"valence": 0.0, "conduction": 3.4}, "amorphous Al₂O₃": {"valence": 0.25, "conduction": 6.76}}, "TASK": {"amorphous InGaZn₄O₇": {"valence": 0.0, "conduction": 2.25}, "amorphous Al₂O₃": {"valence": 0.19, "conduction": 6.3}}, "r²SCAN": {"amorphous InGaZn₄O₇": {"valence": 0.0, "conduction": 1.32}, "amorphous Al₂O₃": {"valence": 0.26, "conduction": 4.64}}}, "lowest held charges as the Fermi level rises through the gap of amorphous InGaZn₄O₇": {"HSE06": ["+5", "+2", "+1", "−1"], "HISS": ["+5", "+2", "+1", "−1"], "TASK": ["+5", "+3", "−1"], "r²SCAN": ["+5", "+3", "+2", "+1", "−1"]}, "charge_transition_levels": [{"charges": "+5/+4", "eV": {"HSE06": 1.5, "HISS": 1.91, "TASK": 0.86, "r²SCAN": 0.41}, "against amorphous InGaZn₄O₇": {"in the gap": ["HSE06", "HISS", "TASK", "r²SCAN"]}, "in_HSE06": {"both_charges_can_be_the_lowest": false, "mass_weighted_distortion_angstrom_root_u": 13.3, "note": "The two charges differ in their bonds, so the distortion and any relaxation energy include that rebonding, which may have a barrier.", "from the edges of amorphous InGaZn₄O₇, eV": {"over_valence": 1.5, "under_conduction": 0.98}, "from the edges of amorphous Al₂O₃, eV": {"over_valence": 1.17, "under_conduction": 4.27}}}, {"charges": "+5/+3", "eV": {"HSE06": 1.2, "HISS": 1.66, "TASK": 0.09, "r²SCAN": 0.11}, "against amorphous InGaZn₄O₇": {"in the gap": ["HSE06", "HISS", "TASK", "r²SCAN"]}}, {"charges": "+5/+2", "eV": {"HSE06": 1.17, "HISS": 1.63, "TASK": 0.21, "r²SCAN": 0.18}, "against amorphous InGaZn₄O₇": {"in the gap": ["HSE06", "HISS", "TASK", "r²SCAN"]}, "in_HSE06": {"both_charges_can_be_the_lowest": true, "mass_weighted_distortion_angstrom_root_u": 27.0, "note": "The two charges differ in their bonds, so the distortion and any relaxation energy include that rebonding, which may have a barrier.", "from the edges of amorphous InGaZn₄O₇, eV": {"over_valence": 1.17, "under_conduction": 1.3}, "from the edges of amorphous Al₂O₃, eV": {"over_valence": 0.84, "under_conduction": 4.59}}}, {"charges": "+4/+3", "eV": {"HSE06": 0.9, "HISS": 1.41, "TASK": -0.68, "r²SCAN": -0.19}, "against amorphous InGaZn₄O₇": {"in the gap": ["HSE06", "HISS"], "under the valence edge": ["TASK", "r²SCAN"]}, "in_HSE06": {"both_charges_can_be_the_lowest": false, "mass_weighted_distortion_angstrom_root_u": 19.3, "note": "The two charges differ in their bonds, so the distortion and any relaxation energy include that rebonding, which may have a barrier.", "from the edges of amorphous InGaZn₄O₇, eV": {"over_valence": 0.9, "under_conduction": 1.57}, "from the edges of amorphous Al₂O₃, eV": {"over_valence": 0.57, "under_conduction": 4.87}, "eV in a cell of twice the area": 0.9}}, {"charges": "+3/+2", "eV": {"HSE06": 1.12, "HISS": 1.56, "TASK": 0.47, "r²SCAN": 0.32}, "against amorphous InGaZn₄O₇": {"in the gap": ["HSE06", "HISS", "TASK", "r²SCAN"]}, "in_HSE06": {"both_charges_can_be_the_lowest": false, "mass_weighted_distortion_angstrom_root_u": 10.2, "note": "The two charges differ in their bonds, so the distortion and any relaxation energy include that rebonding, which may have a barrier.", "from the edges of amorphous InGaZn₄O₇, eV": {"over_valence": 1.12, "under_conduction": 1.35}, "from the edges of amorphous Al₂O₃, eV": {"over_valence": 0.79, "under_conduction": 4.65}, "at the fixed atoms of charge +2": {"vertical_level_eV": -0.37, "relaxation_energy_eV": 1.49}, "eV in a cell of twice the area": 1.06}}, {"charges": "+2/+1", "eV": {"HSE06": 1.33, "HISS": 1.78, "TASK": 0.46, "r²SCAN": 0.43}, "against amorphous InGaZn₄O₇": {"in the gap": ["HSE06", "HISS", "TASK", "r²SCAN"]}, "in_HSE06": {"both_charges_can_be_the_lowest": true, "mass_weighted_distortion_angstrom_root_u": 12.2, "note": "The two charges differ in their bonds, so the distortion and any relaxation energy include that rebonding, which may have a barrier.", "from the edges of amorphous InGaZn₄O₇, eV": {"over_valence": 1.33, "under_conduction": 1.14}, "from the edges of amorphous Al₂O₃, eV": {"over_valence": 1.0, "under_conduction": 4.43}, "at the fixed atoms of charge +1": {"vertical_level_eV": -0.24, "relaxation_energy_eV": 1.57}, "eV in a cell of twice the area": 1.4}}, {"charges": "+1/0", "eV": {"HSE06": 2.02, "HISS": 2.53, "TASK": 0.69, "r²SCAN": 0.8}, "against amorphous InGaZn₄O₇": {"in the gap": ["HSE06", "HISS", "TASK", "r²SCAN"]}, "in_HSE06": {"both_charges_can_be_the_lowest": false, "mass_weighted_distortion_angstrom_root_u": 10.9, "note": "The two charges differ in their bonds, so the distortion and any relaxation energy include that rebonding, which may have a barrier.", "from the edges of amorphous InGaZn₄O₇, eV": {"over_valence": 2.02, "under_conduction": 0.45}, "from the edges of amorphous Al₂O₃, eV": {"over_valence": 1.69, "under_conduction": 3.74}, "eV in a cell of twice the area": 2.05}}, {"charges": "+1/−1", "eV": {"HSE06": 1.5, "HISS": 1.99, "TASK": 0.46, "r²SCAN": 0.55}, "against amorphous InGaZn₄O₇": {"in the gap": ["HSE06", "HISS", "TASK", "r²SCAN"]}, "in_HSE06": {"both_charges_can_be_the_lowest": true, "mass_weighted_distortion_angstrom_root_u": 12.5, "note": "The two charges differ in their bonds, so the distortion and any relaxation energy include that rebonding, which may have a barrier.", "from the edges of amorphous InGaZn₄O₇, eV": {"over_valence": 1.5, "under_conduction": 0.98}, "from the edges of amorphous Al₂O₃, eV": {"over_valence": 1.17, "under_conduction": 4.27}, "eV in a cell of twice the area": 1.52}}, {"charges": "0/−1", "eV": {"HSE06": 0.97, "HISS": 1.46, "TASK": 0.22, "r²SCAN": 0.3}, "against amorphous InGaZn₄O₇": {"in the gap": ["HSE06", "HISS", "TASK", "r²SCAN"]}, "in_HSE06": {"both_charges_can_be_the_lowest": false, "mass_weighted_distortion_angstrom_root_u": 5.4, "from the edges of amorphous InGaZn₄O₇, eV": {"over_valence": 0.97, "under_conduction": 1.5}, "from the edges of amorphous Al₂O₃, eV": {"over_valence": 0.64, "under_conduction": 4.8}, "at the fixed atoms of charge 0": {"vertical_level_eV": 2.32, "relaxation_energy_eV": 1.35}, "at the fixed atoms of charge −1": {"vertical_level_eV": -0.04, "relaxation_energy_eV": 1.01}, "eV in a cell of twice the area": 0.98}}], "U = E(q+1) + E(q−1) − 2E(q), in eV, by q": {"+4": {"HSE06": -0.6, "HISS": -0.5, "TASK": -1.54, "r²SCAN": -0.6}, "+3": {"HSE06": 0.22, "HISS": 0.15, "TASK": 1.15, "r²SCAN": 0.51}, "+2": {"HSE06": 0.21, "HISS": 0.22, "TASK": -0.01, "r²SCAN": 0.11}, "+1": {"HSE06": 0.69, "HISS": 0.74, "TASK": 0.23, "r²SCAN": 0.37}, "0": {"HSE06": -1.05, "HISS": -1.07, "TASK": -0.47, "r²SCAN": -0.5}}, "charge_states": [{"charge": "+5", "formation_energy_eV": {"HSE06": -2.21, "HISS": -4.42, "r²SCAN": 2.76}, "in_HSE06": {"net_spin_moment_mu_B": 0, "atoms": [{"atom": "N274", "bonds_angstrom": {"O88": 1.231, "O112": 1.252}, "bond_angles_degrees": [115.9], "iao_charge": 0.25}, {"atom": "Ga3", "bonds_angstrom": {"O102": 1.807, "O77": 1.838, "O259": 1.841, "O140": 1.886}, "bond_angles_degrees": [102.7, 103.6, 105.6, 105.9, 115.3, 121.8], "iao_charge": 1.01, "iao_charge_in_the_clean_stack": 0.97}, {"atom": "O88", "bonds_angstrom": {"N274": 1.231, "Zn55": 2.088}, "bond_angles_degrees": [98.3], "iao_charge": -0.43, "iao_charge_in_the_clean_stack": -1.2}, {"atom": "Ga11", "bonds_angstrom": {"O85": 1.843, "O139": 1.854, "O200": 1.882, "O108": 1.978}, "bond_angles_degrees": [83.2, 89.8, 103.9, 106.0, 130.3, 150.4], "iao_charge": 1.03, "iao_charge_in_the_clean_stack": 1.01}, {"atom": "O131", "bonds_angstrom": {"Zn36": 1.933, "In13": 2.048, "In21": 2.077}, "bond_angles_degrees": [97.7, 116.0, 136.6], "iao_charge": -0.99, "iao_charge_in_the_clean_stack": -0.94}, {"atom": "In13", "bonds_angstrom": {"O131": 2.048, "O271": 2.118, "O76": 2.141, "O98": 2.194, "O92": 2.348}, "iao_charge": 1.07, "iao_charge_in_the_clean_stack": 1.06}, {"atom": "O86", "bonds_angstrom": {"Zn51": 1.869, "Zn36": 1.977, "In16": 2.097}, "bond_angles_degrees": [95.3, 107.9, 125.6], "iao_charge": -1.13, "iao_charge_in_the_clean_stack": -1.11}, {"atom": "O112", "bonds_angstrom": {"N274": 1.252, "Zn46": 2.202, "Zn64": 2.213}, "bond_angles_degrees": [105.0, 105.7, 124.4], "iao_charge": -0.52, "iao_charge_in_the_clean_stack": -1.27}], "new_bonds_angstrom": {"Ga11–O139": 1.85, "In13–O92": 2.35, "In14–O81": 2.21, "In20–O113": 2.44, "Zn28–O91": 1.95, "Zn30–O271": 2.01, "Zn39–O107": 2.23, "Zn40–O136": 2.24, "Zn46–O76": 2.05, "Zn51–O106": 2.27, "Zn53–O255": 2.16, "Zn54–O138": 2.05, "Zn64–O259": 2.07, "O88–N274": 1.23, "O112–N274": 1.25}, "broken_bonds_angstrom": {"Ga3–O88": 4.01, "Ga11–O131": 2.98, "In13–O86": 2.64, "In13–O112": 3.28, "In19–O271": 2.79, "In20–O139": 3.14, "Zn28–O219": 3.32, "Zn30–O76": 2.51, "Zn39–O89": 2.84, "Zn41–O88": 3.38, "Zn42–O92": 2.58, "Zn51–O112": 3.2, "Zn53–O119": 3.31, "Zn64–O88": 2.98}, "largest_move_of_a_host_atom_angstrom": {"within 5 Å": 1.78, "beyond": 1.18}, "localised_orbitals": [{"eV": 2.5, "spin": "both", "filling": 0.0, "share_on_the_near_atoms": 0.92, "largest_shares": {"N274": 0.43, "O88": 0.22, "O112": 0.17}}], "included_correction_for_periodic_images_eV": 1.66, "near_atoms_angstrom": {"O88": [-0.2, -1.29, 0.48], "O200": [0.11, 1.66, -1.82], "Zn55": [1.72, -1.23, 1.31], "In12": [2.01, 1.04, -1.19], "N274": [-0.47, -2.46, 0.75], "Ga11": [-0.61, 0.12, -2.61], "O105": [2.64, -0.79, -0.35], "In14": [-0.76, 1.72, 2.08], "O108": [1.21, -0.67, -2.69], "O85": [-2.35, 0.07, -2.01], "O219": [-1.14, -0.03, 2.93], "O249": [1.78, -0.01, 2.73], "O138": [-2.12, 2.4, 0.72], "O112": [-1.69, -2.72, 0.88], "Zn54": [-3.16, 0.99, -0.35], "O103": [-3.41, -0.38, 1.1], "Zn64": [-2.42, -1.36, 2.47], "O131": [-1.28, -2.78, -2.7], "Zn36": [-2.86, -1.67, -2.74], "O139": [-0.67, -0.4, -4.4], "O102": [0.69, -2.22, 4.05], "Zn51": [-4.48, -1.49, -0.08], "In21": [0.15, -2.38, -4.15], "O98": [-0.46, -4.76, -0.49], "O86": [-4.03, -2.65, -1.48], "Ga3": [-0.48, -3.56, 3.77], "O92": [-1.31, 4.43, -2.44], "O259": [-2.25, -3.05, 3.65], "In13": [-2.14, -4.45, -1.87], "Zn46": [-1.79, -4.92, 0.99], "O140": [-0.22, -4.84, 2.41], "O76": [-3.14, 5.38, -0.38], "In16": [-5.35, -3.37, -2.94], "O271": [-3.77, -4.98, -3.1], "O77": [-0.41, -4.49, 5.35]}}, "higher_forms_without_the_electronic_search": {"HSE06": [{"eV_higher": 0.14, "net_spin_moment_mu_B": 0, "new_bonds_angstrom": {"Ga11–O139": 1.89, "In14–O81": 2.24, "Zn28–O91": 1.95, "Zn40–O136": 2.18, "Zn46–O76": 2.21, "Zn51–O106": 2.15, "Zn53–O255": 2.15, "Zn54–O138": 2.08, "Zn55–N274": 2.04, "Zn57–O253": 2.29, "Zn64–O123": 2.3, "Zn64–O259": 2.06, "O88–N274": 1.23, "O112–N274": 1.24}, "broken_bonds_angstrom": {"Ga3–O88": 4.82, "In13–O112": 3.51, "In20–O139": 3.13, "Zn28–O219": 3.29, "Zn41–O88": 4.37, "Zn46–O112": 2.88, "Zn51–O112": 3.77, "Zn53–O119": 3.33, "Zn54–O106": 2.46, "Zn55–O88": 2.78, "Zn64–O88": 3.21, "O101–Al149": 2.55}}], "r²SCAN": [{"eV_higher": 0.04, "net_spin_moment_mu_B": 0, "new_bonds_angstrom": {"Ga11–O139": 1.89, "In14–O81": 2.24, "In20–O113": 2.49, "Zn28–O91": 1.95, "Zn30–O271": 2.24, "Zn40–O136": 2.16, "Zn46–O76": 2.18, "Zn51–O106": 2.19, "Zn53–O255": 2.16, "Zn64–O123": 2.27, "Zn64–O259": 2.07, "O88–N274": 1.24, "O112–N274": 1.27}, "broken_bonds_angstrom": {"Ga3–O88": 4.0, "In13–O112": 2.97, "In20–O139": 3.12, "Zn28–O219": 3.32, "Zn41–O88": 3.32, "Zn51–O112": 3.14, "Zn53–O119": 3.29, "Zn64–O88": 3.03, "O101–Al149": 2.57}}, {"eV_higher": 1.29, "net_spin_moment_mu_B": 0, "new_bonds_angstrom": {"Ga11–O139": 1.92, "In14–O81": 2.23, "In14–O88": 2.43, "Zn28–O91": 2.01, "Zn40–O136": 2.19, "Zn53–O255": 2.15, "Zn64–O259": 1.97, "Zn64–N274": 2.14, "O88–N274": 1.25, "O219–N274": 1.28}, "broken_bonds_angstrom": {"Ga3–O88": 4.23, "In20–O139": 3.16, "Zn28–O219": 3.16, "Zn38–O102": 2.3, "Zn41–O88": 4.21, "Zn43–O89": 2.67, "Zn53–O119": 3.24, "Zn55–O88": 2.32, "Zn64–O88": 3.09, "Zn64–O219": 2.75, "O101–Al149": 2.65}}, {"eV_higher": 1.51, "net_spin_moment_mu_B": 0, "new_bonds_angstrom": {"Ga8–O245": 1.98, "Ga11–O139": 1.94, "In14–O81": 2.18, "In14–N274": 2.27, "Zn28–O91": 2.15, "O88–N274": 1.27, "O249–N274": 1.24}, "broken_bonds_angstrom": {"Ga3–O88": 4.31, "Ga8–O249": 3.46, "In20–O139": 3.29, "Zn28–O219": 2.64, "Zn38–O102": 2.62, "Zn41–O88": 4.0, "Zn43–O89": 2.68, "Zn45–O249": 2.87, "Zn64–O88": 2.5}}]}}, {"charge": "+4", "formation_energy_eV": {"HSE06": -0.71, "HISS": -2.51, "r²SCAN": 3.18}, "in_HSE06": {"net_spin_moment_mu_B": 1, "atoms": [{"atom": "N274", "bonds_angstrom": {"O88": 1.32, "O112": 1.357, "Zn41": 2.154}, "bond_angles_degrees": [107.5, 114.9, 130.9], "iao_charge": -0.02}, {"atom": "Ga3", "bonds_angstrom": {"O102": 1.81, "O259": 1.814, "O77": 1.851, "O140": 1.888}, "bond_angles_degrees": [102.9, 103.4, 103.8, 106.8, 118.0, 119.5], "iao_charge": 1.0, "iao_charge_in_the_clean_stack": 0.97}, {"atom": "O88", "bonds_angstrom": {"N274": 1.32, "Zn55": 1.979, "Zn64": 2.177}, "bond_angles_degrees": [88.8, 102.9, 122.1], "iao_charge": -0.66, "iao_charge_in_the_clean_stack": -1.2}, {"atom": "In13", "bonds_angstrom": {"O271": 2.111, "O98": 2.134, "O131": 2.184, "O76": 2.211, "O86": 2.237}, "iao_charge": 1.07, "iao_charge_in_the_clean_stack": 1.06}, {"atom": "O112", "bonds_angstrom": {"N274": 1.357, "Zn64": 1.974, "Zn46": 2.069}, "bond_angles_degrees": [96.7, 106.8, 139.7], "iao_charge": -0.69, "iao_charge_in_the_clean_stack": -1.27}, {"atom": "In20", "bonds_angstrom": {"O135": 2.113, "O109": 2.155, "O226": 2.167, "O240": 2.283, "O120": 2.297, "O113": 2.404}, "iao_charge": 1.27, "iao_charge_in_the_clean_stack": 1.25}, {"atom": "O139", "bonds_angstrom": {"Ga11": 1.892, "In17": 2.099, "In21": 2.167}, "bond_angles_degrees": [88.7, 117.5, 153.4], "iao_charge": -0.87, "iao_charge_in_the_clean_stack": -0.94}, {"atom": "Zn28", "bonds_angstrom": {"O103": 1.945, "O122": 1.969, "O123": 2.015, "O91": 2.033}, "bond_angles_degrees": [88.2, 90.9, 111.3, 114.3, 121.7, 123.8], "iao_charge": 1.48, "iao_charge_in_the_clean_stack": 1.46}], "new_bonds_angstrom": {"Ga11–O139": 1.89, "In14–O81": 2.2, "In20–O113": 2.4, "Zn28–O91": 2.03, "Zn39–O107": 2.3, "Zn40–O136": 2.22, "Zn41–N274": 2.15, "Zn51–O106": 2.13, "Zn53–O255": 2.19, "Zn54–O138": 2.07, "O88–N274": 1.32, "O112–N274": 1.36}, "broken_bonds_angstrom": {"Ga3–O88": 3.95, "In13–O112": 2.8, "In20–O139": 3.11, "Zn28–O219": 3.1, "Zn39–O89": 2.69, "Zn41–O88": 3.18, "Zn51–O112": 3.41, "Zn53–O119": 3.34, "Zn54–O106": 2.58}, "largest_move_of_a_host_atom_angstrom": {"within 5 Å": 1.73, "beyond": 1.0}, "hirshfeld_spins": {"N274": 0.57, "O88": 0.2, "O112": 0.14}, "hyperfine_couplings_MHz": [{"atom": "N274", "isotope": "N-14", "isotropic": 51.7, "principal_values": [11.4, 12.6, 131.1]}, {"atom": "O88", "isotope": "O-17", "isotropic": -24.2, "principal_values": [-94.1, 9.4, 12.1]}, {"atom": "O112", "isotope": "O-17", "isotropic": -18.6, "principal_values": [-69.1, 5.3, 8.1]}, {"atom": "Zn41", "isotope": "Zn-67", "isotropic": 9.8, "principal_values": [8.4, 8.6, 12.3]}], "localised_orbitals": [{"eV": -0.04, "spin": "up", "filling": 1.0, "share_on_the_near_atoms": 0.96, "largest_shares": {"N274": 0.45, "O88": 0.23, "O112": 0.19}}, {"eV": 3.46, "spin": "down", "filling": 0.0, "share_on_the_near_atoms": 0.69, "largest_shares": {"N274": 0.33, "O88": 0.11, "O112": 0.08}}], "included_correction_for_periodic_images_eV": 1.21, "near_atoms_angstrom": {"O88": [-0.08, -1.32, 0.52], "O200": [0.1, 1.43, -1.84], "Zn55": [1.73, -1.21, 1.32], "In12": [2.02, 1.0, -1.18], "Ga11": [-0.64, -0.2, -2.54], "N274": [-0.29, -2.62, 0.45], "Zn64": [-1.89, -1.13, 1.72], "O105": [2.68, -0.81, -0.35], "In14": [-0.71, 1.86, 2.11], "O108": [1.28, -0.82, -2.78], "O219": [-1.18, 0.11, 2.94], "O85": [-2.42, 0.18, -2.06], "Zn54": [-3.03, 1.17, -0.38], "O249": [1.82, 0.02, 2.74], "O112": [-1.59, -2.84, 0.77], "O138": [-2.02, 2.59, 0.73], "O103": [-3.37, -0.21, 0.97], "O131": [-1.2, -2.31, -2.51], "O139": [-0.6, -0.4, -4.42], "Zn41": [1.02, -4.29, 0.82], "O102": [0.7, -2.19, 4.03], "In21": [0.19, -2.4, -4.14], "In13": [-2.27, -4.02, -1.68], "O86": [-3.99, -2.59, -1.52], "Zn28": [-4.27, 0.15, 2.65], "O98": [-0.74, -4.96, -0.54], "Ga3": [-0.49, -3.52, 3.77], "Zn46": [-1.8, -4.87, 1.08], "O259": [-2.25, -3.09, 3.69], "O91": [4.78, 0.64, 2.35], "O140": [-0.18, -4.8, 2.42], "O122": [-4.05, 1.86, 3.6], "In17": [-1.13, 1.27, -5.58], "O123": [-3.92, -0.87, 4.35], "O76": [-3.44, 5.44, -0.61], "O120": [-1.05, -3.11, -5.69], "O271": [-3.41, -4.69, -3.32], "O226": [-2.84, 0.02, -6.33], "O77": [-0.39, -4.5, 5.34], "O240": [-0.35, 0.51, -7.44], "In20": [-1.51, -1.45, -7.21], "O109": [0.23, -2.36, -8.1], "O113": [-3.2, -3.11, -7.56], "O135": [-2.31, -1.26, -9.15]}}, "change of HSE06's formation energy in a cell of twice the area, eV": -0.04, "higher_forms_without_the_electronic_search": {"HSE06": [{"eV_higher": 0.07, "net_spin_moment_mu_B": 1, "new_bonds_angstrom": {"Ga11–O139": 1.98, "In14–O88": 2.28, "Zn28–O91": 1.98, "Zn40–O136": 2.21, "Zn51–O106": 2.19, "Zn53–O255": 2.14, "Zn54–O138": 2.1, "Zn55–N274": 1.97, "Zn64–O259": 2.12, "O88–N274": 1.37, "O112–N274": 1.29}, "broken_bonds_angstrom": {"Ga3–O88": 5.0, "In13–O112": 3.34, "In20–O139": 3.27, "Zn23–O74": 2.64, "Zn28–O219": 3.22, "Zn41–O88": 4.54, "Zn43–O89": 2.6, "Zn46–O112": 2.81, "Zn51–O112": 3.55, "Zn53–O119": 3.29, "Zn55–O88": 2.7, "Zn64–O88": 3.16}}, {"eV_higher": 0.26, "net_spin_moment_mu_B": 1, "new_bonds_angstrom": {"Ga11–O139": 1.91, "In14–O81": 2.27, "In14–O88": 2.29, "Zn28–O91": 2.04, "Zn40–O136": 2.26, "Zn53–O255": 2.21, "Zn64–O259": 2.08, "Zn64–N274": 2.0, "O88–N274": 1.32, "O219–N274": 1.35}, "broken_bonds_angstrom": {"Ga3–O88": 4.41, "In20–O139": 3.14, "Zn28–O219": 3.21, "Zn41–O88": 4.31, "Zn43–O89": 2.64, "Zn53–O119": 3.27, "Zn64–O88": 2.97, "Zn64–O219": 2.63, "O101–Al149": 2.55}}], "r²SCAN": [{"eV_higher": 0.09, "net_spin_moment_mu_B": 1, "new_bonds_angstrom": {"Ga11–O139": 1.91, "In14–O81": 2.23, "In20–O113": 2.47, "Zn28–O91": 2.03, "Zn40–O136": 2.18, "Zn41–N274": 2.17, "Zn51–O106": 2.15, "Zn53–O255": 2.19, "O88–N274": 1.33, "O112–N274": 1.39}, "broken_bonds_angstrom": {"Ga3–O88": 3.9, "In13–O112": 2.74, "In20–O139": 3.14, "Zn28–O219": 3.06, "Zn41–O88": 3.22, "Zn51–O112": 3.31, "Zn53–O119": 3.27, "Zn54–O106": 2.52}}, {"eV_higher": 0.36, "net_spin_moment_mu_B": 1, "new_bonds_angstrom": {"Ga11–O139": 1.93, "In14–O81": 2.29, "In14–O88": 2.29, "Zn28–O91": 2.04, "Zn53–O255": 2.24, "Zn64–O259": 2.07, "Zn64–N274": 2.0, "O88–N274": 1.34, "O219–N274": 1.37}, "broken_bonds_angstrom": {"Ga3–O88": 4.4, "In20–O139": 3.16, "Zn28–O219": 3.19, "Zn41–O88": 4.28, "Zn43–O89": 2.64, "Zn53–O119": 3.18, "Zn64–O88": 2.98, "Zn64–O219": 2.6}}]}}, {"charge": "+3", "formation_energy_eV": {"HSE06": 0.19, "HISS": -1.09, "r²SCAN": 2.99}, "in_HSE06": {"net_spin_moment_mu_B": 2, "atoms": [{"atom": "N274", "bonds_angstrom": {"O88": 1.23, "Zn55": 2.136, "In14": 2.466, "In12": 2.48}, "bond_angles_degrees": [87.2, 110.9, 112.0, 113.7, 114.3, 116.9], "iao_charge": -0.25}, {"atom": "O88", "bonds_angstrom": {"N274": 1.23}, "iao_charge": -0.24, "iao_charge_in_the_clean_stack": -1.2}, {"atom": "Ga3", "bonds_angstrom": {"O102": 1.804, "O259": 1.811, "O77": 1.841, "O140": 1.887}, "bond_angles_degrees": [103.1, 103.4, 105.6, 105.7, 117.0, 120.1], "iao_charge": 0.99, "iao_charge_in_the_clean_stack": 0.97}, {"atom": "In20", "bonds_angstrom": {"O135": 2.112, "O109": 2.154, "O226": 2.178, "O240": 2.252, "O120": 2.266}, "iao_charge": 1.26, "iao_charge_in_the_clean_stack": 1.25}, {"atom": "O139", "bonds_angstrom": {"Ga11": 1.949, "In17": 2.121, "In21": 2.17, "Zn47": 2.247}, "bond_angles_degrees": [88.1, 91.0, 94.6, 99.3, 115.2, 152.6], "iao_charge": -0.9, "iao_charge_in_the_clean_stack": -0.94}, {"atom": "Zn28", "bonds_angstrom": {"O103": 1.89, "O122": 1.912, "O123": 2.016, "O91": 2.134}, "bond_angles_degrees": [87.5, 93.6, 105.4, 105.5, 120.9, 136.6], "iao_charge": 1.46, "iao_charge_in_the_clean_stack": 1.46}, {"atom": "O219", "bonds_angstrom": {"Zn64": 1.881, "Zn45": 1.949, "In14": 2.035}, "bond_angles_degrees": [99.2, 115.9, 133.1], "iao_charge": -1.17, "iao_charge_in_the_clean_stack": -1.23}, {"atom": "Zn41", "bonds_angstrom": {"O125": 1.926, "O98": 2.003, "O208": 2.024, "O140": 2.049}, "bond_angles_degrees": [89.6, 91.1, 106.3, 110.0, 120.2, 140.4], "iao_charge": 1.48, "iao_charge_in_the_clean_stack": 1.48}], "new_bonds_angstrom": {"Ga11–O139": 1.95, "In12–N274": 2.48, "In14–O81": 2.28, "In14–N274": 2.47, "Zn28–O91": 2.13, "Zn55–N274": 2.14, "O88–N274": 1.23}, "broken_bonds_angstrom": {"Ga3–O88": 5.01, "In20–O139": 3.21, "Zn28–O219": 2.94, "Zn41–O88": 4.23, "Zn43–O89": 2.63, "Zn55–O88": 2.86, "Zn64–O88": 2.41}, "largest_move_of_a_host_atom_angstrom": {"within 5 Å": 2.81, "beyond": 0.45}, "hirshfeld_spins": {"N274": 0.93, "O88": 0.67}, "hyperfine_couplings_MHz": [{"atom": "O88", "isotope": "O-17", "isotropic": -31.5, "principal_values": [-77.0, -49.4, 31.9]}, {"atom": "In12", "isotope": "In-115", "isotropic": 21.5, "principal_values": [12.7, 14.0, 37.8]}, {"atom": "N274", "isotope": "N-14", "isotropic": 16.7, "principal_values": [-13.0, 27.5, 35.7]}, {"atom": "In14", "isotope": "In-115", "isotropic": -18.1, "principal_values": [-28.6, -27.2, 1.4]}], "localised_orbitals": [{"eV": 2.45, "spin": "down", "filling": 0.0, "share_on_the_near_atoms": 0.77, "largest_shares": {"N274": 0.29, "O88": 0.21, "In14": 0.05}}, {"eV": 2.63, "spin": "down", "filling": 0.0, "share_on_the_near_atoms": 0.86, "largest_shares": {"N274": 0.37, "O88": 0.26, "Zn55": 0.08}}], "included_correction_for_periodic_images_eV": 0.67, "near_atoms_angstrom": {"N274": [0.3, 0.06, 0.42], "O88": [-0.56, -0.59, -0.17], "O200": [0.15, 1.52, -1.94], "In12": [2.02, 0.93, -1.14], "Zn55": [1.83, -1.13, 1.29], "Ga11": [-0.68, -0.13, -2.47], "In14": [-0.73, 1.68, 1.96], "Zn64": [-1.92, -1.4, 1.66], "O108": [1.28, -0.79, -2.55], "O219": [-1.17, -0.12, 2.81], "O105": [2.92, -0.87, -0.28], "O85": [-2.5, 0.31, -2.23], "O138": [-2.15, 2.51, 0.77], "O249": [1.87, -0.18, 2.89], "O131": [-1.24, -2.13, -2.54], "O103": [-3.43, -0.29, 0.94], "Zn54": [-3.38, 1.03, -0.5], "O208": [2.33, -3.04, 1.6], "Zn45": [0.24, -0.19, 4.15], "O139": [-0.33, -0.23, -4.38], "Zn47": [1.7, 0.7, -4.1], "O98": [-0.52, -4.49, -0.43], "Zn41": [1.0, -4.38, 0.87], "In21": [0.2, -2.32, -4.1], "O102": [0.64, -2.28, 4.08], "Zn28": [-4.08, 0.28, 2.62], "Ga3": [-0.53, -3.63, 3.82], "O91": [4.82, 0.57, 2.35], "O259": [-2.28, -3.19, 3.72], "O140": [-0.24, -4.87, 2.42], "O125": [1.92, 5.24, -0.11], "O122": [-4.07, 1.89, 3.65], "In17": [-1.09, 1.38, -5.53], "O123": [-3.91, -0.9, 4.25], "O120": [-1.02, -3.0, -5.67], "O226": [-2.79, 0.08, -6.25], "O77": [-0.42, -4.6, 5.38], "O240": [-0.27, 0.56, -7.37], "In20": [-1.44, -1.36, -7.18], "O109": [0.24, -2.35, -8.1], "O135": [-2.33, -1.23, -9.09]}}, "change of HSE06's formation energy in a cell of twice the area, eV": -0.04, "higher_forms_without_the_electronic_search": {"HSE06": [{"eV_higher": 0.04, "net_spin_moment_mu_B": 2, "new_bonds_angstrom": {"Ga11–O139": 1.93, "In14–O81": 2.31, "In14–N274": 2.49, "Zn28–O91": 2.15, "O88–N274": 1.24}, "broken_bonds_angstrom": {"Ga3–O88": 4.18, "In20–O139": 3.2, "Zn28–O219": 2.88, "Zn41–O88": 3.44, "Zn43–O89": 2.61}}], "r²SCAN": [{"eV_higher": 0.06, "net_spin_moment_mu_B": 2, "new_bonds_angstrom": {"Ga11–O139": 1.95, "In14–O81": 2.33, "In14–N274": 2.49, "Zn28–O91": 2.18, "O88–N274": 1.26}, "broken_bonds_angstrom": {"Ga3–O88": 4.09, "In20–O139": 3.23, "Zn28–O219": 2.82, "Zn41–O88": 3.38, "Zn43–O89": 2.61}}, {"eV_higher": 0.53, "net_spin_moment_mu_B": 0, "new_bonds_angstrom": {"Ga11–O139": 1.95, "In12–O88": 2.35, "In14–O81": 2.31, "In14–O88": 2.19, "Zn28–O91": 2.12, "Zn55–N274": 1.97, "Zn64–N274": 1.88, "O88–N274": 1.44, "O219–N274": 1.49}, "broken_bonds_angstrom": {"Ga3–O88": 5.23, "In20–O139": 3.24, "Zn28–O219": 3.25, "Zn41–O88": 4.91, "Zn43–O89": 2.75, "Zn55–O88": 2.65, "Zn64–O88": 2.69}}, {"eV_higher": 0.64, "net_spin_moment_mu_B": 0, "new_bonds_angstrom": {"Ga11–O139": 1.93, "In12–N274": 2.31, "In14–O81": 2.31, "In14–N274": 2.27, "Zn30–O271": 2.24, "O88–N274": 1.25}, "broken_bonds_angstrom": {"Ga3–O88": 4.54, "In20–O139": 3.2, "Zn41–O88": 3.8, "Zn55–O88": 2.36}}, {"eV_higher": 0.81, "net_spin_moment_mu_B": 0, "new_bonds_angstrom": {"Ga11–O139": 2.01, "Ga11–N274": 2.16, "In14–N274": 2.5, "Zn28–O91": 2.15, "O88–N274": 1.23}, "broken_bonds_angstrom": {"Ga3–O88": 4.3, "In20–O139": 3.32, "Zn28–O219": 2.93, "Zn41–O88": 3.31, "Zn43–O89": 2.6, "Zn64–O88": 2.74}}, {"eV_higher": 1.73, "net_spin_moment_mu_B": 0, "new_bonds_angstrom": {"Ga11–O139": 1.96, "In14–O81": 2.22, "In20–O113": 2.46, "Zn28–O91": 2.09, "Zn40–O136": 2.18, "Zn41–N274": 2.03, "Zn51–O106": 2.11, "Zn65–O98": 2.12, "O88–N274": 1.44, "O112–N274": 1.52}, "broken_bonds_angstrom": {"Ga3–O88": 4.12, "In20–O139": 3.19, "Zn28–O219": 2.98, "Zn41–O88": 3.06, "Zn41–O98": 2.53, "Zn51–O112": 3.36, "Zn53–O119": 3.16, "Zn54–O106": 2.66}}]}}, {"charge": "+2", "formation_energy_eV": {"HSE06": 1.31, "HISS": 0.47, "r²SCAN": 3.31}, "in_HSE06": {"net_spin_moment_mu_B": 1, "atoms": [{"atom": "N274", "bonds_angstrom": {"O88": 1.357, "In14": 2.166, "In12": 2.193}, "bond_angles_degrees": [111.7, 117.4, 130.8], "iao_charge": -0.35}, {"atom": "Ga3", "bonds_angstrom": {"O259": 1.802, "O102": 1.803, "O77": 1.85, "O140": 1.883}, "bond_angles_degrees": [101.8, 103.8, 105.8, 107.1, 117.6, 118.6], "iao_charge": 0.99, "iao_charge_in_the_clean_stack": 0.97}, {"atom": "O88", "bonds_angstrom": {"N274": 1.357, "Zn64": 1.992, "Zn55": 2.043}, "bond_angles_degrees": [84.9, 114.1, 117.8], "iao_charge": -0.66, "iao_charge_in_the_clean_stack": -1.2}, {"atom": "In20", "bonds_angstrom": {"O135": 2.124, "O109": 2.16, "O226": 2.172, "O240": 2.267, "O120": 2.268}, "iao_charge": 1.26, "iao_charge_in_the_clean_stack": 1.25}, {"atom": "O139", "bonds_angstrom": {"Ga11": 1.932, "In17": 2.11, "In21": 2.179}, "bond_angles_degrees": [87.0, 113.6, 156.5], "iao_charge": -0.9, "iao_charge_in_the_clean_stack": -0.94}, {"atom": "Zn41", "bonds_angstrom": {"O125": 1.916, "O98": 2.001, "O208": 2.036, "O140": 2.052}, "bond_angles_degrees": [89.0, 91.0, 106.3, 106.9, 122.2, 143.8], "iao_charge": 1.48, "iao_charge_in_the_clean_stack": 1.48}], "new_bonds_angstrom": {"Ga11–O139": 1.93, "In12–N274": 2.19, "In14–O81": 2.41, "In14–N274": 2.17, "O88–N274": 1.36}, "broken_bonds_angstrom": {"Ga3–O88": 4.51, "In20–O139": 3.13, "Zn41–O88": 3.67}, "largest_move_of_a_host_atom_angstrom": {"within 5 Å": 2.24, "beyond": 0.44}, "hirshfeld_spins": {"N274": 0.65, "O88": 0.23}, "hyperfine_couplings_MHz": [{"atom": "In14", "isotope": "In-115", "isotropic": -156.7, "principal_values": [-166.8, -156.2, -147.0]}, {"atom": "N274", "isotope": "N-14", "isotropic": 38.5, "principal_values": [-1.6, 2.0, 115.0]}, {"atom": "O88", "isotope": "O-17", "isotropic": -29.7, "principal_values": [-114.0, 10.5, 14.4]}, {"atom": "O200", "isotope": "O-17", "isotropic": -16.3, "principal_values": [-24.2, -12.7, -12.1]}], "localised_orbitals": [{"eV": -0.32, "spin": "up", "filling": 1.0, "share_on_the_near_atoms": 0.81, "largest_shares": {"N274": 0.4, "O88": 0.21}}, {"eV": -0.15, "spin": "up", "filling": 1.0, "share_on_the_near_atoms": 0.86, "largest_shares": {"N274": 0.33, "O88": 0.23}}, {"eV": 0.11, "spin": "down", "filling": 1.0, "share_on_the_near_atoms": 0.9, "largest_shares": {"N274": 0.35, "O88": 0.22}}, {"eV": 3.39, "spin": "down", "filling": 0.0, "share_on_the_near_atoms": 0.69, "largest_shares": {"N274": 0.39, "O88": 0.14}}], "included_correction_for_periodic_images_eV": 0.31, "near_atoms_angstrom": {"N274": [0.42, 0.43, 0.37], "O88": [0.07, -0.88, 0.32], "In12": [2.01, 0.9, -1.07], "Zn64": [-1.61, -1.3, 1.31], "In14": [-0.62, 1.69, 1.79], "Zn55": [1.85, -1.21, 1.26], "O200": [0.17, 1.49, -2.06], "Ga11": [-0.66, -0.13, -2.54], "O108": [1.26, -0.85, -2.61], "O219": [-1.32, -0.02, 2.81], "O105": [3.0, -0.89, -0.28], "O85": [-2.46, 0.3, -2.2], "O249": [1.78, -0.21, 2.86], "O103": [-3.29, -0.27, 0.9], "O138": [-2.13, 2.58, 0.75], "O131": [-1.24, -2.13, -2.53], "Zn54": [-3.34, 1.08, -0.49], "O208": [2.41, -3.09, 1.64], "O139": [-0.35, -0.27, -4.44], "O98": [-0.48, -4.52, -0.43], "Zn41": [1.03, -4.37, 0.87], "In21": [0.22, -2.34, -4.08], "O102": [0.63, -2.3, 4.07], "Ga3": [-0.54, -3.64, 3.82], "O140": [-0.22, -4.87, 2.43], "O259": [-2.29, -3.23, 3.77], "O125": [1.98, 5.31, -0.14], "In17": [-1.1, 1.37, -5.54], "O120": [-1.04, -3.03, -5.64], "O226": [-2.82, 0.06, -6.26], "O77": [-0.42, -4.62, 5.39], "O240": [-0.3, 0.55, -7.39], "In20": [-1.46, -1.38, -7.15], "O109": [0.22, -2.36, -8.08], "O135": [-2.32, -1.25, -9.09]}}, "change of HSE06's formation energy in a cell of twice the area, eV": -0.1, "higher_forms_without_the_electronic_search": {"HSE06": [{"eV_higher": 0.19, "net_spin_moment_mu_B": 1, "new_bonds_angstrom": {"Ga11–O139": 2.06, "Ga11–N274": 2.11, "In14–N274": 2.26, "In20–O113": 2.5, "O88–N274": 1.33}, "broken_bonds_angstrom": {"Ga3–O88": 4.2, "In20–O139": 3.31, "Zn41–O88": 3.25}}], "r²SCAN": [{"eV_higher": 0.09, "net_spin_moment_mu_B": 1, "new_bonds_angstrom": {"Ga11–O139": 2.07, "Ga11–N274": 2.09, "In14–N274": 2.27, "In20–O113": 2.5, "O88–N274": 1.35}, "broken_bonds_angstrom": {"Ga3–O88": 4.13, "In20–O139": 3.31, "Zn41–O88": 3.2}}, {"eV_higher": 0.13, "net_spin_moment_mu_B": 1, "new_bonds_angstrom": {"Ga11–N274": 1.97, "In14–N274": 2.27, "O88–N274": 1.35}, "broken_bonds_angstrom": {"Ga3–O88": 3.94, "Zn41–O88": 3.09}}]}}, {"charge": "+1", "formation_energy_eV": {"HSE06": 2.64, "HISS": 2.25, "r²SCAN": 3.74}, "in_HSE06": {"net_spin_moment_mu_B": 0, "atoms": [{"atom": "N274", "bonds_angstrom": {"O88": 1.454, "Ga11": 1.936, "In14": 2.159, "In12": 2.273}, "bond_angles_degrees": [87.9, 103.5, 108.0, 110.9, 119.2, 126.2], "iao_charge": -0.56}, {"atom": "Ga3", "bonds_angstrom": {"O259": 1.808, "O102": 1.813, "O77": 1.852, "O140": 1.881}, "bond_angles_degrees": [101.5, 103.9, 106.5, 107.3, 116.0, 119.7], "iao_charge": 0.99, "iao_charge_in_the_clean_stack": 0.97}, {"atom": "O88", "bonds_angstrom": {"N274": 1.454, "Zn55": 1.911, "Zn64": 1.947}, "bond_angles_degrees": [100.8, 101.7, 126.1], "iao_charge": -0.82, "iao_charge_in_the_clean_stack": -1.2}, {"atom": "Zn41", "bonds_angstrom": {"O125": 1.927, "O98": 2.016, "O140": 2.039, "O208": 2.054}, "bond_angles_degrees": [88.6, 90.4, 105.6, 107.3, 119.1, 147.1], "iao_charge": 1.48, "iao_charge_in_the_clean_stack": 1.48}], "new_bonds_angstrom": {"Ga11–N274": 1.94, "In12–N274": 2.27, "In14–N274": 2.16, "O88–N274": 1.45}, "broken_bonds_angstrom": {"Ga3–O88": 4.11, "Zn41–O88": 3.2}, "largest_move_of_a_host_atom_angstrom": {"within 5 Å": 1.76, "beyond": 0.45}, "localised_orbitals": [{"eV": -0.18, "spin": "both", "filling": 1.0, "share_on_the_near_atoms": 0.7, "largest_shares": {"O88": 0.25, "N274": 0.21}}, {"eV": 0.16, "spin": "both", "filling": 1.0, "share_on_the_near_atoms": 0.88, "largest_shares": {"N274": 0.37, "O88": 0.21}}], "included_correction_for_periodic_images_eV": 0.05, "near_atoms_angstrom": {"N274": [0.04, -0.02, -0.12], "O88": [0.08, -1.35, 0.47], "Ga11": [-0.68, -0.18, -1.9], "In14": [-0.52, 1.46, 1.35], "In12": [1.93, 0.84, -1.05], "Zn64": [-1.65, -1.44, 1.36], "Zn55": [1.79, -1.3, 1.34], "O200": [0.17, 1.54, -2.1], "O219": [-1.29, 0.03, 2.71], "O105": [2.92, -0.96, -0.27], "O108": [1.21, -0.83, -2.74], "O249": [1.74, -0.1, 2.79], "O85": [-2.48, 0.29, -2.21], "O103": [-3.28, -0.3, 0.87], "O131": [-1.22, -2.07, -2.43], "O138": [-1.96, 2.8, 0.88], "Zn54": [-3.53, 0.97, -0.56], "O208": [2.42, -3.17, 1.68], "Zn41": [0.99, -4.39, 0.86], "O98": [-0.55, -4.56, -0.43], "O102": [0.65, -2.31, 4.02], "Ga3": [-0.5, -3.68, 3.8], "O259": [-2.26, -3.25, 3.76], "O140": [-0.23, -4.92, 2.41], "O125": [1.91, 5.23, -0.12], "O77": [-0.4, -4.62, 5.4]}}, "change of HSE06's formation energy in a cell of twice the area, eV": -0.03, "higher_forms_without_the_electronic_search": {"HSE06": [{"eV_higher": 0.15, "net_spin_moment_mu_B": 0, "new_bonds_angstrom": {"Ga11–O88": 1.89, "Ga11–N274": 2.04, "In12–N274": 2.1, "In14–N274": 2.16, "Zn30–O271": 2.24, "Zn40–O136": 2.26, "Zn65–O200": 2.24, "O200–N274": 1.44}, "broken_bonds_angstrom": {"Ga3–O88": 4.3, "Ga11–O200": 3.01, "In12–O108": 2.7, "In12–O200": 2.87, "Zn33–O85": 2.79, "Zn41–O88": 3.09}}], "r²SCAN": [{"eV_higher": 0.1, "net_spin_moment_mu_B": 0, "new_bonds_angstrom": {"Ga11–O88": 1.9, "Ga11–N274": 2.03, "In12–N274": 2.11, "In14–N274": 2.17, "Zn30–O271": 2.18, "Zn65–O200": 2.22, "O200–N274": 1.47}, "broken_bonds_angstrom": {"Ga3–O88": 4.24, "Ga11–O200": 3.03, "In12–O200": 2.88, "Zn33–O85": 2.74, "Zn41–O88": 3.04}}, {"eV_higher": 0.14, "net_spin_moment_mu_B": 0, "new_bonds_angstrom": {"Ga11–O139": 2.12, "Ga11–N274": 2.04, "In12–N274": 2.25, "In14–N274": 2.17, "O88–N274": 1.48}, "broken_bonds_angstrom": {"Ga3–O88": 4.18, "In20–O139": 3.26, "Zn41–O88": 3.21}}]}}, {"charge": "0", "formation_energy_eV": {"HSE06": 4.66, "HISS": 4.78, "r²SCAN": 4.54}, "in_HSE06": {"net_spin_moment_mu_B": 1, "atoms": [{"atom": "N274", "bonds_angstrom": {"Ga11": 1.984, "In14": 2.182, "In12": 2.28}, "bond_angles_degrees": [87.0, 104.1, 132.2], "iao_charge": -0.82}], "new_bonds_angstrom": {"Ga11–N274": 1.98, "In12–N274": 2.28, "In14–N274": 2.18}, "largest_move_of_a_host_atom_angstrom": {"within 5 Å": 0.13, "beyond": 0.14}, "hirshfeld_spins": {"N274": 0.68}, "hyperfine_couplings_MHz": [{"atom": "N274", "isotope": "N-14", "isotropic": 26.7, "principal_values": [-9.0, -8.6, 97.7]}, {"atom": "O200", "isotope": "O-17", "isotropic": -50.2, "principal_values": [-85.4, -32.9, -32.3]}, {"atom": "Ga11", "isotope": "Ga-69", "isotropic": -74.2, "principal_values": [-80.5, -79.5, -62.7]}, {"atom": "O88", "isotope": "O-17", "isotropic": -18.8, "principal_values": [-39.3, -8.7, -8.5]}], "localised_orbitals": [{"eV": 2.11, "spin": "down", "filling": 0.0, "share_on_the_near_atoms": 0.91, "largest_shares": {"N274": 0.57, "O200": 0.09}}], "included_correction_for_periodic_images_eV": 0.0, "near_atoms_angstrom": {"N274": [0.0, 0.0, 0.0], "Ga11": [-0.69, -0.3, -1.83], "In14": [-0.49, 1.48, 1.53], "In12": [1.9, 0.81, -0.98], "Zn64": [-1.51, -1.42, 1.18], "O200": [0.12, 1.46, -2.0], "Zn55": [1.55, -1.38, 1.36], "O105": [2.8, -0.99, -0.22], "O88": [0.01, -2.55, 1.63], "O219": [-1.27, 0.02, 2.78], "O108": [1.16, -0.86, -2.7], "O249": [1.68, 0.03, 2.66], "O85": [-2.48, 0.24, -2.14], "O103": [-3.21, -0.32, 0.88], "O138": [-2.03, 2.63, 0.83], "O131": [-1.23, -2.12, -2.42], "Zn54": [-3.48, 1.01, -0.46]}}, "change of HSE06's formation energy in a cell of twice the area, eV": 0.0}, {"charge": "−1", "formation_energy_eV": {"HSE06": 5.63, "HISS": 6.24, "r²SCAN": 4.84}, "in_HSE06": {"net_spin_moment_mu_B": 0, "atoms": [{"atom": "N274", "bonds_angstrom": {"Ga11": 1.922, "In14": 2.139, "Zn55": 2.165, "Zn64": 2.175, "In12": 2.273}, "iao_charge": -1.18}, {"atom": "Ga11", "bonds_angstrom": {"O85": 1.869, "O200": 1.918, "N274": 1.922, "O131": 1.985}, "bond_angles_degrees": [88.3, 90.2, 101.2, 115.3, 127.2, 139.3], "iao_charge": 0.93, "iao_charge_in_the_clean_stack": 1.01}, {"atom": "O108", "bonds_angstrom": {"Zn47": 2.034, "In18": 2.095, "In21": 2.159, "In12": 2.456}, "bond_angles_degrees": [84.3, 91.7, 98.8, 103.2, 132.0, 157.0], "iao_charge": -0.96, "iao_charge_in_the_clean_stack": -0.92}, {"atom": "Zn60", "bonds_angstrom": {"O110": 1.945, "O93": 1.953, "O79": 1.959, "O253": 2.152}, "bond_angles_degrees": [83.4, 84.3, 111.3, 114.2, 122.9, 124.6], "iao_charge": 1.47, "iao_charge_in_the_clean_stack": 1.47}, {"atom": "O80", "bonds_angstrom": {"Ga7": 1.848, "Zn37": 1.928, "Zn66": 1.942}, "bond_angles_degrees": [112.8, 114.7, 132.4], "iao_charge": -1.15, "iao_charge_in_the_clean_stack": -1.16}], "new_bonds_angstrom": {"Ga11–N274": 1.92, "In12–N274": 2.27, "In14–N274": 2.14, "Zn55–N274": 2.17, "Zn64–N274": 2.18}, "broken_bonds_angstrom": {"Ga11–O108": 2.55, "Zn60–O80": 2.77}, "largest_move_of_a_host_atom_angstrom": {"within 5 Å": 0.35, "beyond": 0.32}, "localised_orbitals": [{"eV": 0.3, "spin": "both", "filling": 1.0, "share_on_the_near_atoms": 0.69, "largest_shares": {"N274": 0.24, "O88": 0.14, "Zn64": 0.08, "O103": 0.07}}], "included_correction_for_periodic_images_eV": 0.08, "near_atoms_angstrom": {"N274": [0.01, -0.17, 0.04], "Ga11": [-0.82, -0.22, -1.69], "In14": [-0.49, 1.42, 1.38], "In12": [1.82, 0.69, -1.03], "Zn64": [-1.42, -1.41, 1.11], "Zn55": [1.39, -1.35, 1.23], "O200": [0.13, 1.37, -2.2], "O105": [2.85, -1.03, -0.26], "O219": [-1.26, 0.04, 2.77], "O249": [1.71, -0.06, 2.66], "O88": [-0.03, -2.67, 1.72], "O108": [1.35, -0.93, -2.81], "O103": [-3.21, -0.3, 0.87], "O85": [-2.58, 0.27, -2.11], "O131": [-1.22, -2.03, -2.39], "O138": [-2.0, 2.7, 0.85], "O253": [2.8, 2.35, -0.21], "Zn54": [-3.59, 1.04, -0.44], "In18": [2.65, -2.34, -1.96], "O79": [3.09, 1.27, -2.73], "Zn47": [1.68, 0.65, -4.05], "In21": [0.16, -2.27, -4.02], "Zn60": [3.02, 3.15, -2.19], "O110": [1.43, 4.02, -2.88], "O93": [4.54, 4.08, -1.4], "Zn66": [1.95, 3.77, -4.85], "Zn37": [4.56, 1.82, -5.04], "O80": [3.89, 3.61, -4.78], "Ga7": [5.24, 4.86, -4.64]}}, "change of HSE06's formation energy in a cell of twice the area, eV": 0.01}], "agreement_of_the_functionals": {"formation_energies_of_one_sign": "4 of 7"}, "run_times": ["r²SCAN relaxation in our DFT code, 30 runs (273 atoms): 41 to 1,242 s each on 16 vCPUs (AMD EPYC, Intel Xeon).", "search of the defect's forms with the learned potential PET-MAD, 2 runs (273 atoms): 112 to 170 s each on 16 vCPUs (Intel Xeon).", "r²SCAN single point with a search for lower states in our DFT code, 6 runs (273 atoms): 135 to 1,179 s each on 16 vCPUs (AMD EPYC, Intel Xeon).", "r²SCAN rough single points on the proposed forms in our DFT code, 3 runs (273 atoms): 48 to 287 s each on 16 vCPUs (Intel Xeon).", "relaxations with a learned potential, and not DFT, 8 runs (273 atoms): 7 to 15 s each on one shared H100.", "r²SCAN relaxation in our DFT code, 14 runs (273 atoms): 15 to 39 s each on one H100.", "r²SCAN single point with a search for lower states in our DFT code, 4 runs (273 atoms): 14 to 16 s each on one H100.", "HSE06 relaxation in our DFT code (273 atoms): 400 s on 16 vCPUs (AMD EPYC).", "HSE06 single point with a search for lower states in our DFT code (273 atoms): 607 s on 32 vCPUs (AMD EPYC).", "HSE06 relaxation in our DFT code, 12 runs (273 to 546 atoms): 25 to 121 s each on one H100.", "HSE06 relaxation in our DFT code, 9 runs (273 to 546 atoms): 15 to 35 s each on one H200.", "HSE06 single point with a search for lower states in our DFT code, 9 runs (273 atoms): 41 to 284 s each on one H100.", "HSE06 single point with a search for lower states in our DFT code, 5 runs (273 atoms): 35 to 110 s each on one H200.", "HISS single point with a search for lower states in our DFT code, 3 runs (273 atoms): 59 to 134 s each on one H100.", "HISS single point with a search for lower states in our DFT code (273 atoms): 625 s on 32 vCPUs (AMD EPYC).", "HISS single point with a search for lower states in our DFT code, 4 runs (273 atoms): 52 to 63 s each on one H200.", "TASK single point with a search for lower states in our DFT code, 3 runs (273 atoms): 16 to 30 s each on one H100.", "TASK single point with a search for lower states in our DFT code, 5 runs (273 atoms): 134 to 284 s each on 16 vCPUs (AMD EPYC, Intel Xeon)."]}